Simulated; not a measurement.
{"formula": "CaLa2Y2", "space_group": "R-3m", "property": "electric field gradients and quadrupole couplings", "method": {"name": "r²SCAN", "program": "dft", "known_error": "These runs use the DFT code's usual PAW data, as the ground state did."}, "notes": ["The gradients are for atoms at rest. Vzz is the tensor's principal value of largest size. A coupling is the size of eQVzz/h, for the isotope's tabulated quadrupole moment Q (Stone, IAEA, INDC(NDS)-0833, 2021).", "The gradients are those of the magnetic state, whose order, uneven filling of the orbitals or slight distortion can give a site a gradient or an asymmetry that the structure's symmetry forbids. Where it makes a site's atoms differ, the largest is given. An NQR line leaves out the hyperfine field of that order, which would split it.", "The remaining notes are on the crystal's structure and ground state.", "r²SCAN can give a metal moments that are too large, or that the real one lacks, and can choose the wrong order."], "caution": "Some of these results are doubtful; see the notes after them.", "structure": {"cell": {"a": 3.732, "c": 46.362}, "sites": [["Ca", "3a", 0, 0, 0], ["La", "6c", 0, 0, 0.4041], ["Y", "6c", 0, 0, 0.1984]], "relaxed_in": "r²SCAN", "starting_structure": "a calculated one from the Alexandria database"}, "values": {"sites": {"Ca": {"Vzz_1e21_V_per_m2": -0.42, "asymmetry": 0.0, "isotope": "43Ca", "quadrupole_coupling_size_MHz": 0.411, "highest_NQR_line_MHz": 0.088}, "La": {"Vzz_1e21_V_per_m2": -4.32, "asymmetry": 0.0, "Vzz_axis": "along c", "isotope": "139La", "quadrupole_coupling_size_MHz": 21.5, "highest_NQR_line_MHz": 4.61}, "Y": {"Vzz_1e21_V_per_m2": 1.72, "asymmetry": 0.0}}}, "ground_state": {"method": "r²SCAN", "program": "dft", "energy_above_hull_meV_per_atom": null, "magnetic_order": "antiferromagnetic"}, "notes_on_the_results": {"notes": ["At Ca and Y, a coarser mesh of k-points may change the gradient by up to a quarter, or by 0.04 × 10²¹ V/m² where it is small.", "The remaining notes are on the crystal's structure and ground state.", "We don't give the energy above the hull, which is in doubt."]}, "run_times": {"this_property": ["r²SCAN single point with electric field gradients (5 atoms, 2,450 k-points, spin-polarised): 8.1 min on 16 vCPUs (Intel Xeon).", "r²SCAN single point with electric field gradients on a coarser k-mesh as a check (5 atoms, 1,323 k-points, spin-polarised): 16 min on 4 vCPUs (Intel Xeon).", "Together these used 3.2 vCPU-hours."]}}